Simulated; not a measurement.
{"formula": "Rb3NaNp3S8", "space_group": "R-3m", "property": "Bader charges", "method": {"name": "r²SCAN+rVV10, with Bader's analysis of the density", "program": "our DFT code", "known_error": "In our tests on over 100 crystals, our DFT code's and VASP's mean charges of an element differed by 0.01 e in the median, and by about 0.3 e at most, in perchlorates, where our DFT code's match a calculation with all the electrons."}, "notes": ["Sites are numbered by element in the order of the structure's list, and are given only where an element's atoms differ by 0.05 e or more.", "A Bader charge is not an oxidation state: in a salt it's usually smaller, and in an alloy it also counts how the atoms share the space.", "Our own script averages the atoms' charges, and gives any maximum of the density on a bond between two like atoms of a non-metal or metalloid to those atoms.", "The values leave out spin–orbit coupling.", "The remaining notes are on the crystal's structure and ground state.", "A partly filled 5f shell has several states in r²SCAN, and a calculation can end in one that is up to 0.1 eV per atom above the lowest, with another gap and another ranking of the magnetic orders.", "The ground state's moments on neptunium are the spins alone, without the orbital moments that spin–orbit coupling brings. The real moments on neptunium, and their order, may be quite different, or they may vanish.", "r²SCAN puts the filled 5f levels of neptunium too high and the empty ones too low, so the real gap may be much wider than r²SCAN's.", "With spin–orbit coupling a gap in r²SCAN+rVV10 is usually too narrow, so it needn't be nearer the real one than the gap without.", "r²SCAN+rVV10 can choose the wrong magnetic order, or give one to a crystal that really has none."], "structure": {"cell": {"a": 8.116, "c": 22.726}, "sites": [["Rb", "9d", 0.5, 0, 0.5], ["Na", "3a", 0, 0, 0], ["Np", "9e", 0.5, 0, 0], ["S", "6c", 0, 0, 0.2677], ["S", "18h", 0.1559, 0.8441, 0.6038]], "relaxed_in": "r²SCAN+rVV10", "starting_structure": "a calculated one from the Alexandria database"}, "values": {"mean_charges_e": {"Rb": 0.82, "Na": 0.86, "Np": 2.04, "S": -1.18}, "charges_of_unlike_sites_e": {"S1": -1.23, "S2": -1.16}, "mean_basin_volumes_Å3": {"Rb": 28.7, "Na": 9.0, "Np": 19.4, "S": 33.7}}, "ground_state": {"method": "r²SCAN+rVV10", "program": "our DFT code", "energy_above_hull_meV_per_atom": 52, "magnetic_order": "antiferromagnetic"}, "notes_on_the_results": {"notes": ["The basins leave out 2% of the cell, where the density is under 0.001 electrons per bohr³."]}, "run_times": {"this_property": ["Our DFT code, r²SCAN+rVV10 single point with Bader charges (30 atoms, 48 k-points, spin-polarised): 22 min on 16 vCPUs (Intel Xeon)."]}}